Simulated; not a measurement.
{"formula": "Co2FeGa", "space_group": "Fm-3m", "property": "magnetocrystalline anisotropy and orbital moments", "method": {"name": "r²SCAN with spin–orbit coupling, by second variation with a local stand-in for r²SCAN's exchange–correlation kernel in the spins' response", "program": "dft", "known_error": "We haven't tested its orbital moments against measurements."}, "notes": ["Orbital moments are means over a site's atoms, within atomic spheres, in second variation, and positive where parallel to the atom's spin.", "The finest k-mesh has 729 points, with 39 empty bands and a smearing of 0.1 eV.", "The remaining notes are on the crystal's structure and ground state.", "r²SCAN can give a metal moments that are too large, or that the real one lacks, and can choose the wrong order."], "structure": {"cell": {"a": 5.671}, "sites": [["Co", "8c", 0.25, 0.25, 0.25], ["Fe", "4a", 0, 0, 0], ["Ga", "4b", 0.5, 0.5, 0.5]], "relaxed_in": "r²SCAN", "starting_structure": "a measured one from the Crystallography Open Database"}, "values": {"anisotropy_constant_MJ_per_m3": null, "spin_magnetisation_T": 1.31, "orbital_moments_μB": {"spins along a": {"Co": 0.035, "Fe": 0.039}}}, "measured": ["Measured: net moment 1.26 μB/atom.", "Measured: saturation moment per atom 1.3 μB (low temperature compared to Tc, SQUID magnetometry).", "Measured: saturation moment per atom 1.26 μB."], "ground_state": {"method": "r²SCAN", "program": "dft", "energy_above_hull_meV_per_atom": 0, "magnetic_order": "ferromagnetic"}, "notes_on_the_results": {"notes": ["Spin–orbit coupling is added to the collinear state by second variation. In r²SCAN the spin moments within atomic spheres are Co 1.31, Fe 2.94, Ga −0.07 μB.", "The crystal and its order are cubic, so to second order in the coupling no direction is favoured. The fourth-order constant that is left isn't calculated. In a metal it is usually some hundredths of a MJ/m³, but can be much more where an atom has a large orbital moment."]}, "run_times": {"this_property": ["r²SCAN single point with force-theorem magnetic anisotropy (4 atoms, 9×9×9 k-mesh, spin-polarised): 8 s on 4 vCPUs (AMD EPYC)."]}}